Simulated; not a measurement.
{"formula": "Rb2Sr2(CO3)3", "space_group": "I2_13", "property": "electronic permittivity and Born charges", "method": {"name": "HSE06 perturbation theory, with the ions held, on the structure from r²SCAN", "program": "dft", "known_error": "In our tests of HSE06 on 19 crystals without moments, the electronic permittivity was typically 2% from the measured one, and at worst 35% too low."}, "notes": ["The indices and the reflectance, at normal incidence, hold well below the gap and above the vibrations, and the polarisability is by Clausius and Mossotti's relation.", "Tensors have x along a and y in the plane of a and b, and a Born tensor is that of the atom at its site's listed position, with a row for each direction of the field. An element's sites are numbered in the structure's order.", "The structure's stability wasn't tested in HSE06.", "The remaining notes are on the crystal's structure and ground state.", "The gap in r²SCAN is typically 20 to 30% too narrow, by our tests."], "values": {"electronic_permittivity": 2.46, "refractive_index": 1.57, "principal_refractive_indices": [1.57, 1.57, 1.57], "birefringence": 0.0, "reflectance_below_the_gap": 0.049, "electronic_polarisability_Å3_per_formula_unit": 18.6, "electronic_permittivity_tensor": [[2.46, 0, 0], [0, 2.46, 0], [0, 0, 2.46]], "born_charges_e": [{"site": "Rb", "mean": 1.27, "tensor": [[1.27, 0.06, 0.03], [0.03, 1.27, 0.06], [0.06, 0.03, 1.27]]}, {"site": "Sr", "mean": 2.49, "tensor": [[2.49, -0.07, -0.07], [-0.07, 2.49, -0.07], [-0.07, -0.07, 2.49]]}, {"site": "C", "mean": 2.08, "tensor": [[2.82, 0, 0], [0, 0.33, 0.34], [0, 0.5, 3.09]]}, {"site": "O1", "mean": -1.52, "tensor": [[-2.37, 0, 0], [0, -0.83, 0.01], [0, -0.04, -1.36]]}, {"site": "O2", "mean": -1.53, "tensor": [[-0.87, -0.05, 0.07], [-0.14, -2.17, 0.53], [0.06, 0.55, -1.56]]}]}, "structure": {"cell": {"a": 9.836}, "sites": [["Rb", "8a", 0.3106, 0.3106, 0.3106], ["Sr", "8a", 0.0404, 0.0404, 0.0404], ["C", "12b", 0.3413, 0, 0.25], ["O", "12b", 0.4732, 0, 0.25], ["O", "24c", 0.0193, 0.362, 0.2772]], "relaxed_in": "r²SCAN", "starting_structure": "a calculated one from the Materials Project"}, "ground_state": {"method": "r²SCAN", "program": "dft", "energy_above_hull_meV_per_atom": 1, "magnetic_order": "none"}, "run_times": {"this_property": ["HSE06 single point (32 atoms, 2×2×2 k-mesh): 20 s on 16 vCPUs (AMD EPYC).", "HSE06 DFPT permittivity and Born charges with their ground state (32 atoms, 2×2×2 k-mesh, further k-points of its own for the field's response): 64 s on 16 vCPUs (AMD EPYC).", "Together these used 22 vCPU-minutes."]}}